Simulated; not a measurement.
{"formula": "Hf3SnO8", "space_group": "P2", "property": "point defect", "of": {"defect": "Sn vacancy"}, "method": {"name": "HSE06 supercell at one k-point, with the atoms held where r²SCAN left them after a search in PBEsol, and corrected for its size", "program": "VASP 6.6.1, with our DFT code for the band gap and the permittivities, and pydefect 0.10.1 for the correction", "known_error": "This sort of defect wasn't checked systematically, but donors' levels deeper than 0.1 eV were 0.3 eV from measured ones on average, and anion vacancies' 0.5 eV; it binds localised holes less deeply than our study in r²SCAN, by up to 2 eV in the widest gaps."}, "notes": ["Charges from +4 to −4 were calculated, in a supercell of 96 atoms whose images lie 11.3 Å apart. There, at one mean-value k-point, away from Γ, VASP relaxed 79 defect structures with PBEsol, and then, with r²SCAN, the best at each charge that the defect held. A relaxation stops, often at its first step in the second functional, once it is predicted to gain under 4 meV more in the first or 8 meV in the second, and that gain is counted. One that runs out of steps may have up to 50 meV left. The size correction (after Kumagai and Oba) uses a static permittivity of 17 to 21 by axis.", "At a charge of −2 or above, the vacancy's holes can bond the anions around it in many ways. So further starting structures brought those anions together, or moved one towards the empty site. The most promising new structures, if any, were also relaxed in r²SCAN, and count where it finds them clearly lower. A still lower one isn't ruled out.", "Only the nearest neighbours are listed, so longer bonds may be left out.", "The remaining notes are on the crystal's structure and ground state.", "The gap in r²SCAN is typically 20 to 30% too narrow, by our tests."], "caution": "Some of these results are doubtful; see the notes after them.", "values": {"host_band_gap_eV": 5.51, "stable_charges": null, "transition_levels": [{"charges": "+4/+3", "above_valence_band_eV": null, "below_conduction_band_eV": null}, {"charges": "+3/+1", "above_valence_band_eV": null, "below_conduction_band_eV": null}, {"charges": "+1/0", "above_valence_band_eV": null, "below_conduction_band_eV": null}, {"charges": "0/-1", "above_valence_band_eV": null, "below_conduction_band_eV": null}, {"charges": "-1/-4", "above_valence_band_eV": null, "below_conduction_band_eV": null}]}, "structure": {"cell": {"a": 4.882, "b": 5.728, "c": 5.217, "beta": 90.51}, "sites": [["Hf", "1a", 0, 0, 0], ["Hf", "1b", 0, 0.6424, 0.5], ["Hf", "1c", 0.5, 0.4998, 0], ["Sn", "1d", 0.5, 0.1474, 0.5], ["O", "2e", 0.2208, 0.7115, 0.83], ["O", "2e", 0.231, 0.9239, 0.329], ["O", "2e", 0.2729, 0.4225, 0.3251], ["O", "2e", 0.2752, 0.2105, 0.8249]], "relaxed_in": "r²SCAN", "starting_structure": "a calculated one from the Materials Project"}, "ground_state": {"method": "r²SCAN", "program": "our DFT code", "energy_above_hull_meV_per_atom": 34, "magnetic_order": "none"}, "notes_on_the_results": {"notes": ["VASP then ran HSE06 on nine of the defect's structures and on the perfect cell, with the atoms held. Those are the states that were stable in r²SCAN or might become so, and the hybrid hasn't tested any other charge. The valence-band top is the perfect cell's highest level, moved by r²SCAN's step from its k-point to the true top, and the gap of 5.5 eV is HSE06's by our DFT code. These values leave out spin–orbit coupling, which hardly changes the ground state's gap.", "The study in r²SCAN has these doubts. The closed shell at a charge of +2 came out unstable beside a stable open one, from whose structure it wasn't started. So a lower form or spin of it may have been missed, and its energy and levels aren't settled. With the Fermi level at the conduction-band bottom, Hf on Sn's site and a distant vacancy of Hf together cost 1.0 eV less, so there this vacancy may turn into such a pair. By this method a hole also traps itself in the perfect crystal, by 0.74 eV, so no more than the rest of its depth binds it to the defect. Whether a charge more positive than −2 is stable isn't known, since that turns on an energy that this method can't give. The hybrid ran only on its structures, so a level beside a charge of +2 isn't settled here either.", "As the Fermi level rises through the gap, the defect's charge seems to go from +4 to +3, then +1, then 0, then −1, then −4. (+4/+3) isn't settled, and came out 0.48 eV above the valence-band top and 5.03 eV below the conduction-band bottom. (+3/+1) isn't settled, and came out 1.26 eV above the valence-band top and 4.24 eV below the conduction-band bottom. It takes more than one electron at once (negative U), and there the charge +2 lies 0.87 eV higher. (+1/0) isn't settled, and came out 1.73 eV above the valence-band top and 3.78 eV below the conduction-band bottom. (0/−1) isn't settled, and came out 1.87 eV above the valence-band top and 3.64 eV below the conduction-band bottom. (−1/−4) isn't settled: at a charge of −2, a further hole may well be held like the one before it, but this method can't show by how much. The charge of −1 may not be stable at all, since the state at a charge of −2 may lie lower.", "Counting from the valence-band top, the study from r²SCAN's energies, in the same gap, has (+4/+3) at 0.66 eV; (+3/+1) at 1.12 eV; (+1/0) at 1.78 eV; (0/−3) unsettled at 1.78 eV; (−3/−4) at 2.04 eV. That study's energy at a charge of −3 isn't plain r²SCAN's, whose self-interaction tends to spread a carrier. The trapped hole's energy is taken from its orbital, as calculated in the same structure without that carrier. Not all of that study's levels are settled.", "At a charge of −4, its 6 nearest O (at first 2.03 to 2.13 Å away) move about 0.2 Å outwards. At a charge of −1, with one unpaired electron and 93% of the atoms' spin on two O, one O atom nearby moves 1.2 Å, and then has 1 O at 1.34 Å, while 2 other O atoms move 0.6 Å. At a charge of 0, one O atom nearby moves 2.1 Å, into the empty site, and then has 2 O at 1.45 to 1.51 Å. At a charge of +1, with one unpaired electron and 69% of the atoms' spin on two O, one O atom nearby moves 2.3 Å, into the empty site, and then has 2 O at 1.36 to 1.40 Å. At a charge of +3, with one unpaired electron and 65% of the atoms' spin on one O, one O atom nearby moves 1.9 Å, into the empty site, and then has 2 O at 1.45 Å, while one other O atom moves 1.5 Å, and 5 atoms have between them formed 3 O–O bonds of 1.37 to 1.46 Å.", "At a charge of +3, HSE06 leaves a force of 1.8 eV/Å, net of any in the perfect cell, on an atom, so that state might gain up to some tenths of an eV by relaxing. With self-interaction taken out, the study in r²SCAN traps a hole 2.04 eV from the valence-band top, at a charge of −3. Methods can differ by half an eV or more on such a carrier, even on one structure.", "These further numbers aren't settled. By HSE06's own states, at +4, +3, +2, +1, 0, −1, −3 and −4, (−1/−4) lies 1.95 eV above the valence-band top.", "HSE06 often makes so wide a gap too narrow, by a few tenths of an eV or, in the widest, by over 2 eV, so levels may lie further from one edge or both than is given, and one just inside the true gap may be missed."]}, "run_times": {"this_property": ["Our DFT code, r²SCAN single point (12 atoms, 72 k-points): 16 s on 4 vCPUs (Intel Xeon Platinum 8488C).", "Our DFT code, HSE06 single point with band energies (12 atoms, 36 k-points, bands at 2 k-points): 48 s on 16 vCPUs (AMD EPYC).", "Our DFT code, r²SCAN single point with band energies (12 atoms, 128 k-points, bands at 4 k-points): 18 s on 4 vCPUs (Intel Xeon 6975P-C).", "Our DFT code, r²SCAN DFPT Γ-point phonons, permittivity and Born charges with their ground state (12 atoms, 72 k-points, further k-points of its own for the field's response): 28 s on 16 vCPUs (AMD EPYC).", "pydefect, finite-size charge corrections, 91 runs: 2 to 4 s each on 4 vCPUs, summing to 3.9 min.", "Its runs, timed or not, include those on the perfect crystal, and the semilocal search for the defect's structures."]}}